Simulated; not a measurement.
{"formula": "Sr3Sc2O6", "space_group": "I4/mmm", "property": "point defect", "of": {"defect": "Zr on Sc's site"}, "method": {"name": "HSE06 supercell at one k-point, with the atoms held where r²SCAN left them after a search in PBEsol, and corrected for its size", "program": "VASP 6.6.1, with our DFT code for the band gap and the permittivities, and pydefect 0.10.1 for the correction"}, "notes": ["Charges from +1 to −1 were calculated, in a supercell of 99 atoms whose images lie 12.2 Å apart. There, at one mean-value k-point, away from Γ, VASP relaxed ten defect structures with PBEsol, and then, with r²SCAN, the best at each charge that the defect held. A relaxation stops, often at its first step in the second functional, once it is predicted to gain under 4 meV more in the first or 8 meV in the second, and that gain is counted. One that runs out of steps may have up to 50 meV left. The size correction (after Kumagai and Oba) uses a static permittivity of 14 to 30 by axis.", "Only the nearest neighbours are listed, so longer bonds may be left out.", "The remaining notes are on the crystal's structure and ground state.", "The gap in r²SCAN is typically 20 to 30% too narrow, by our tests."], "caution": "Some of these results are doubtful; see the notes after them.", "values": {"host_band_gap_eV": 4.04, "stable_charges": [1, 0], "further_charges_may_be_stable": true, "transition_levels": [{"charges": "+1/0", "above_valence_band_eV": 3.63, "below_conduction_band_eV": 0.42}]}, "structure": {"cell": {"a": 4.056, "c": 20.066}, "sites": [["Sr", "2a", 0, 0, 0], ["Sr", "4e", 0, 0, 0.1811], ["Sc", "4e", 0, 0, 0.3986], ["O", "4e", 0, 0, 0.3013], ["O", "8g", 0, 0.5, 0.0826]], "relaxed_in": "r²SCAN", "starting_structure": "a calculated one, made by putting other elements into a structure from the Materials Project or the Crystallography Open Database and relaxing it with the learned potential PET-OMat"}, "ground_state": {"method": "r²SCAN", "program": "our DFT code", "energy_above_hull_meV_per_atom": 35, "magnetic_order": "none"}, "notes_on_the_results": {"notes": ["VASP then ran HSE06 on three of the defect's structures and on the perfect cell, with the atoms held. Those are the states that were stable in r²SCAN or might become so, with any other spin that lay lowest in PBEsol but that neither of the two could hold, and the hybrid hasn't tested any other charge. The valence-band top is the perfect cell's highest level, moved by r²SCAN's step from its k-point to the true top, and the gap of 4.0 eV is HSE06's by our DFT code.", "As the Fermi level rises through the gap, the defect's charge goes from +1 to 0. (+1/0) lies 3.63 eV above the valence-band top and 0.42 eV below the conduction-band bottom. No negative state was found to be stable in the gap (but no starting structure put a second electron into the first one's distortion).", "Counting from the valence-band top, the study from r²SCAN's energies, in the same gap, has (+1/0) at 3.50 eV. That study's energy at a charge of 0 isn't plain r²SCAN's, whose self-interaction tends to spread a carrier. The trapped electron's energy is taken from its orbital, as calculated in the same structure without that carrier. Not all of that study's levels are settled.", "At a charge of +1, it has 5 O at 1.95 to 2.05 Å, where Sc had 5 O at 1.95 to 2.06 Å. At a charge of 0, with one unpaired electron and 53% of the atoms' spin on one Sc and one Zr, it has 5 O at 2.00 to 2.06 Å, where Sc had 5 O at 1.95 to 2.06 Å.", "With self-interaction taken out, the study in r²SCAN traps an electron 0.55 eV from the conduction-band bottom, at a charge of 0. Methods can differ by half an eV or more on such a carrier, even on one structure.", "Where Zr has a partly filled d or f shell, its levels are less sure, since its structures and spins come from semilocal functionals, and a hybrid too can misplace such a shell. At a charge of −1 the extra electrons spread widely from each of the search's usual starting structures that settled in PBEsol, whose conduction band lies too low. So four distorted starting structures were relaxed again at a k-point where that band lies 0.34 eV higher. None gave a settled structure with those electrons localised in the gap. A DX centre isn't ruled out.", "HSE06 often makes so wide a gap too narrow, by a few tenths of an eV or, in the widest, by over 2 eV, so levels may lie further from one edge or both than is given, and one just inside the true gap may be missed."], "on_the_method": {"known_error": "Twenty donors' levels were 0.13 eV from measured ones on average, but the eight deeper than 0.1 eV were 0.3 off and the worst 1.2."}}, "run_times": {"this_property": ["Our DFT code, r²SCAN single point (11 atoms, 64 k-points): 7 s on 4 vCPUs (AMD EPYC).", "Our DFT code, HSE06 single point with band energies (11 atoms, 49 k-points, bands at 2 k-points): 30 s on 16 vCPUs (AMD EPYC).", "Our DFT code, r²SCAN single point with band energies (11 atoms, 147 k-points, bands at 4 k-points): 10 s on 4 vCPUs (AMD EPYC).", "Our DFT code, r²SCAN DFPT Γ-point phonons, permittivity and Born charges with their ground state (11 atoms, 64 k-points, further k-points of its own for the field's response): 15 s on 16 vCPUs (AMD EPYC).", "pydefect, finite-size charge corrections, 18 runs: 2 to 4 s each on 4 vCPUs, summing to 50 s.", "Its runs, timed or not, include those on the perfect crystal, and the semilocal search for the defect's structures."]}}